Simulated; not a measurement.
{"formula": "BiAuSnTe3", "space_group": "P2_1/m", "property": "spin–orbit splittings at the band edges", "method": {"name": "r²SCAN with spin–orbit coupling", "program": "dft", "known_error": "In our tests on 11 semiconductors with no atom heavier than tellurium, r²SCAN's split-off energies were typically 5% under the measured ones (in Carrier and Wei, arXiv:cond-mat/0403409), while its gaps are usually too narrow, and its spin splittings have had only one test against measurement (Sakano et al., arXiv:1205.3005)."}, "notes": ["The bands, and so the gap, were made self-consistent with spin–orbit coupling, with no atom moved.", "The crystal has an inversion, which with time reversal keeps every level twofold, so no band's spins are split.", "Coordinates of k are in the reciprocal axes of the conventional cell.", "The remaining notes are on the crystal's structure and ground state.", "The ground state's two gaps alone don't show whether spin–orbit coupling has inverted the bands.", "Without spin–orbit coupling, the gap in r²SCAN+rVV10 of a compound of Pb, Bi or Po can be far wider than the real one, as it is in PbTe and Bi₂Te₃.", "With spin–orbit coupling a gap in r²SCAN+rVV10 is usually too narrow, unless the bands are inverted, so it needn't be nearer the real one than the gap without."], "caution": "Some of these results are doubtful; see the notes after them.", "structure": {"cell": {"a": 8.529, "b": 4.341, "c": 10.148, "beta": 100.59}, "sites": [["Bi", "2e", 0.1686, 0.25, 0.1405], ["Au", "2e", 0.5712, 0.25, 0.5833], ["Sn", "2e", 0.6773, 0.25, 0.3076], ["Te", "2e", 0.0889, 0.25, 0.8383], ["Te", "2e", 0.2207, 0.25, 0.4687], ["Te", "2e", 0.5674, 0.25, 0.8553]], "relaxed_in": "r²SCAN+rVV10", "starting_structure": "a calculated one from the Alexandria database"}, "values": {"r²SCAN_gap_without_the_coupling_eV": 0.66, "r²SCAN_gap_with_the_coupling_eV": 0.43, "valence_top_at": "near k = (0.08, 0.06, −0.11)", "conduction_bottom_at": "zone-boundary point k = (0.5, 0, −0.5)", "valence_spin_splitting_meV": 0, "valence_spin_splitting_coefficient_α_eV_Å": 0, "conduction_spin_splitting_meV": 0, "conduction_spin_splitting_coefficient_α_eV_Å": 0}, "ground_state": {"method": "r²SCAN+rVV10", "program": "dft", "energy_above_hull_meV_per_atom": 89, "magnetic_order": "none"}, "notes_on_the_results": {"notes": ["In so narrow a gap the coupling may have inverted the bands, which this calculation doesn't check.", "Without the coupling, neither edge is a threefold level that lies clear of the other bands, so no split-off energy is given.", "The remaining notes are on the crystal's structure and ground state.", "Started from a learned potential's guess instead, DFT relaxes the crystal into another form, with space group P2_1/m and 31.38 Å³ per atom, which is 18 meV per atom lower, and which the energy above the hull doesn't count."]}, "run_times": {"this_property": ["r²SCAN single point, 2 runs (12 atoms): 12 s (30 k-points) and 20 s (100 k-points) on 4 vCPUs (AMD EPYC).", "r²SCAN single point with band energies, 4 runs (12 atoms, 60 k-points): from 12 s (bands at 45 k-points) to 19 s (bands at 82 k-points) on 16 vCPUs, summing to 62 s.", "r²SCAN single point with band energies (12 atoms, 60 k-points, bands at 15 k-points): 29 s on 4 vCPUs (AMD EPYC).", "r²SCAN+SOC single point with band energies (12 atoms, 48 k-points, with a search for the band edges over many further k-points): 23 s on 16 vCPUs (AMD EPYC).", "Together these used 27 vCPU-minutes."]}}